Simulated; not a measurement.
{"formula": "Cs2Pd2USe4", "space_group": "C2/m", "property": "band gap", "method": {"name": "HSE06, without phonons or spin–orbit coupling", "program": "dft", "known_error": "In our tests HSE06 left no gap in two magnets that are measured to have one of about 1 eV or more."}, "notes": ["The calculation keeps the crystal's symmetry, so it could miss a gap that needs orbitals or charges to order, or atoms to pair.", "The remaining notes are on the crystal's structure and ground state.", "A partly filled 5f shell has several states in r²SCAN, and a calculation can end in one that is up to 0.1 eV per atom above the lowest, with another gap and another ranking of the magnetic orders. In our tests, r²SCAN's volumes for metals with moments on uranium ran from 4% too small to 7% too large.", "DFT can miss strong correlation in the 5f bands of uranium, so the real states at the Fermi level may be quite different.", "r²SCAN+rVV10 can give a metal moments that are too large, or that the real one lacks, and can choose the wrong order."], "caution": "Some of these results are doubtful; see the notes after them.", "values": {"band_gap_eV": 0.0}, "structure": {"cell": {"a": 15.206, "b": 4.176, "c": 8.354, "beta": 108}, "sites": [["Cs", "4i", 0.137, 0, 0.568], ["Pd", "4i", 0.3122, 0, -0.0006], ["U", "2a", 0, 0, 0], ["Se", "4i", 0.1903, 0, 0.1665], ["Se", "4i", 0.4836, 0, 0.22]], "relaxed_in": "r²SCAN+rVV10", "starting_structure": "a calculated one from the Alexandria database"}, "ground_state": {"method": "r²SCAN+rVV10", "program": "dft", "energy_above_hull_meV_per_atom": 26, "band_gap_eV": 0.0, "band_gap_with_spin_orbit_eV": 0.0, "magnetic_order": "ferromagnetic", "kind_of_order_is_decided_in_this_method": false}, "notes_on_the_results": {"notes": ["Neither spin has a gap at the Fermi level in HSE06.", "HSE06's state is the lower of two that were found with the d or f orbitals filled differently, by 1 meV per atom.", "The remaining notes are on the crystal's structure and ground state.", "The ground state's moments on uranium are the spins alone, without the orbital moments that spin–orbit coupling brings. The real moments on uranium, and their order, may be quite different, and in many such metals they vanish.", "The magnetic order is undecided, since an order that lay near or below parallel spins in rougher runs has no final run on this structure."]}, "run_times": {"this_property": ["HSE06 single point with band energies, 2 runs (9 atoms, 84 k-points, bands at 11 k-points, spin-polarised): 27 to 68 min each on 32 vCPUs (Intel Xeon).", "PBEsol+U single point, with its SCF unconverged (9 atoms, 12 k-points, spin-polarised): 74 s on 4 vCPUs (Intel Xeon).", "PBEsol+U single point, 3 runs (9 atoms, 12 k-points, spin-polarised): 16 s to 2.9 min each on 4 vCPUs (Intel Xeon), summing to 3.7 min.", "PBEsol+U search for the lowest filling of the orbitals (9 atoms, 12 k-points, spin-polarised, light settings): 5.6 min on 4 vCPUs (Intel Xeon).", "HSE06 single point with band energies, with its SCF unconverged, 4 runs (9 atoms, 84 k-points, bands at 11 k-points, spin-polarised): 2.5 to 3.7 min each on 32 vCPUs (Intel Xeon), summing to 12 min.", "Together these used 58 vCPU-hours."]}}